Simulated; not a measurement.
{"formula": "MgRhIrO6", "space_group": "P-31c", "property": "Bader charges", "method": {"name": "r²SCAN, with Bader's analysis of the density", "program": "our DFT code", "known_error": "In our tests on over 100 crystals, our DFT code's and VASP's mean charges of an element differed by 0.01 e in the median, and by about 0.3 e at most, in perchlorates, where our DFT code's match a calculation with all the electrons."}, "notes": ["A Bader charge is not an oxidation state: in a salt it's usually smaller, and in an alloy it also counts how the atoms share the space.", "Our own script averages the atoms' charges, and gives any maximum of the density on a bond between two like atoms of a non-metal or metalloid to those atoms.", "Electrons between the atoms, as in an electride, count as an atom's unless the density has a maximum there.", "The values leave out spin–orbit coupling.", "The remaining notes are on the crystal's structure and ground state.", "Without a U, r²SCAN can turn an insulating oxide or halide with moments into a metal.", "The magnetic orders were compared without spin–orbit coupling, which is strong on Rh and Ir, and can change which is lowest.", "r²SCAN can give a metal moments that are too large, or that the real one lacks, and can choose the wrong order."], "values": {"mean_charges_e": {"Mg": 1.75, "Rh": 1.73, "Ir": 2.15, "O": -0.94}, "mean_basin_volumes_Å3": {"Mg": 4.2, "Rh": 10.9, "Ir": 10.8, "O": 10.9}}, "structure": {"cell": {"a": 5.013, "c": 8.417}, "sites": [["Mg", "2c", "1/3", "2/3", 0.25], ["Rh", "2b", 0, 0, 0], ["Ir", "2d", "2/3", "1/3", 0.25], ["O", "12i", 0.0116, 0.3425, 0.6243]], "relaxed_in": "r²SCAN", "starting_structure": "a calculated one from the Alexandria database"}, "ground_state": {"method": "r²SCAN", "program": "our DFT code", "energy_above_hull_meV_per_atom": 109, "magnetic_order": "ferromagnetic"}, "run_times": {"this_property": ["Our DFT code, r²SCAN single point with Bader charges (18 atoms, 600 k-points, spin-polarised): 43 s on 16 vCPUs (Intel Xeon)."]}}